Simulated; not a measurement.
{"formula": "Gd2Mo3O12", "space_group": "Pba2", "property": "a calculation that gave no result", "of": {"calculation": "magnetocrystalline anisotropy", "settings": {"functional": "r2SCAN", "self-consistent": true}}, "method": {"name": "magnetocrystalline anisotropy, for the crystal as relaxed in r²SCAN", "program": "dft"}, "notes": ["The remaining notes are on the crystal's structure and ground state.", "A real form can lie above another if it is made at high pressure or temperature. DFT can also misrank two forms, as r²SCAN puts rutile above anatase, and hcp Co above bcc.", "In a wide-gap oxide of Ti, V, Nb, Ta, Mo or W, the gap in r²SCAN is typically 0 to 15% below the measured edge of absorption, by our tests.", "r²SCAN can choose the wrong magnetic order, or give one to a crystal that really has none."], "caution": "The crystal's structure or ground state is in some doubt; see the notes after the results.", "structure": {"cell": {"a": 10.443, "b": 10.404, "c": 10.712}, "sites": [["Gd", "4c", 0.0049, 0.1889, 0], ["Gd", "4c", 0.1886, 0.4924, 0.4744], ["Mo", "4c", 0.0123, 0.2056, 0.3808], ["Mo", "4c", 0.2069, 0.5031, 0.0944], ["Mo", "4c", 0.2426, 0.7419, 0.7376], ["O", "4c", 0.0058, 0.6288, 0.4261], ["O", "4c", 0.0108, 0.1924, 0.2178], ["O", "4c", 0.117, 0.384, 0.0178], ["O", "4c", 0.125, 0.8165, 0.8308], ["O", "4c", 0.1282, 0.9934, 0.0464], ["O", "4c", 0.1121, 0.8859, 0.4461], ["O", "4c", 0.1442, 0.1696, 0.8371], ["O", "4c", 0.1544, 0.6587, 0.057], ["O", "4c", 0.1644, 0.1568, 0.4323], ["O", "4c", 0.1709, 0.623, 0.6439], ["O", "4c", 0.1822, 0.3548, 0.6393], ["O", "4c", 0.1959, 0.4775, 0.2559]], "relaxed_in": "r²SCAN", "starting_structure": "a measured one from the Crystallography Open Database"}, "ground_state": {"method": "r²SCAN", "program": "dft", "energy_above_hull_meV_per_atom": 9, "magnetic_order": "antiferromagnetic", "kind_of_order_is_decided_in_this_method": false}, "notes_on_the_results": {"notes": ["The anisotropy is not settled, since the spins' response to spin–orbit coupling comes out unstable. An unstable response may be the method's fault, or the calculated collinear order may be no minimum.", "The remaining notes are on the crystal's structure and ground state.", "The crystal lies 9 meV per atom above another structure of this formula, a measured one (COD 4002087) in space group C2/c.", "The magnetic order is undecided, since the lowest states are too close to rank with confidence."]}, "run_times": {"this_calculation": ["r²SCAN single point with force-theorem magnetic anisotropy, stopped by an error, 2 runs (68 atoms, 3×3×3 k-mesh, spin-polarised): 26 to 28 min each on 16 vCPUs (AMD EPYC).", "r²SCAN single point with force-theorem magnetic anisotropy, stopped by an error (68 atoms, 3×3×3 k-mesh, spin-polarised): 55 min on 32 vCPUs (Intel Xeon).", "Together these used 43 vCPU-hours."]}}